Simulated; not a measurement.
{"formula": "CrMnFe", "space_group": "I4mm", "property": "electric field gradients and quadrupole couplings", "method": {"name": "r²SCAN", "program": "dft", "known_error": "In our tests on 74 crystals, none a known magnet or with a U, 83 quadrupole couplings lay typically 10% from the measured ones, but small ones can be far off, and in four salts with nearly degenerate d orbitals Fe's Mössbauer splittings were mostly 1.6 to 3 times too large."}, "notes": ["The gradients are for atoms at rest. Vzz is the tensor's principal value of largest size. A coupling is the size of eQVzz/h, for the isotope's tabulated quadrupole moment Q (Stone, IAEA, INDC(NDS)-0833, 2021).", "The gradients are those of the magnetic state, whose order, uneven filling of the orbitals or slight distortion can give a site a gradient or an asymmetry that the structure's symmetry forbids. Where it makes a site's atoms differ, the largest is given. An NQR line leaves out the hyperfine field of that order, which would split it.", "The remaining notes are on the crystal's structure and ground state.", "r²SCAN puts the magnetic metals Cr, Fe and Co too low in energy beside many of their compounds, so one that has been made can seem unstable, most of all where that element is among its competing phases.", "r²SCAN can give a metal moments that are too large, or that the real one lacks, and can choose the wrong order.", "r²SCAN's large moments on Mn made several metals' volumes over 5% too large in our tests."], "caution": "Some of these results are doubtful; see the notes after them.", "values": {"sites": {"Cr": {"Vzz_1e21_V_per_m2": -0.13, "asymmetry": 0.0, "isotope": "53Cr", "quadrupole_coupling_size_MHz": 0.471, "highest_NQR_line_MHz": 0.236}, "Mn": {"Vzz_1e21_V_per_m2": -1.39, "asymmetry": 0.0, "Vzz_axis": "along c", "isotope": "55Mn", "quadrupole_coupling_size_MHz": 11.1, "highest_NQR_line_MHz": 3.34}, "Fe": {"Vzz_1e21_V_per_m2": -1.89, "asymmetry": 0.0}}}, "structure": {"cell": {"a": 2.937, "c": 8.793}, "sites": [["Cr", "2a", 0, 0, 0], ["Mn", "2a", 0, 0, 0.3332], ["Fe", "2a", 0, 0, 0.6609]], "relaxed_in": "r²SCAN", "starting_structure": "a calculated one from the Alexandria database"}, "ground_state": {"method": "r²SCAN", "program": "dft", "energy_above_hull_meV_per_atom": 95, "magnetic_order": "ferrimagnetic"}, "notes_on_the_results": {"notes": ["By Löwdin's projections, Mn's d orbitals hold 5.71 electrons, and dxy + dx²−y² − (dxz + dyz)/2 − dz² is −0.01, with z along the axis of Vzz. These counts move charge from anions to cations, so they compare only between sites with like neighbours, and to about 0.03 electron. A positive imbalance makes Vzz more positive, but uneven p orbitals, which aren't counted, often outweigh it.", "At Cr and Fe, a coarser mesh of k-points may change the gradient by up to a quarter, or by 0.04 × 10²¹ V/m² where it is small."]}, "run_times": {"this_property": ["r²SCAN single point with electric field gradients, 2 runs (3 atoms, spin-polarised): 30 s (10,800 k-points) and 81 s (26,244 k-points) on 16 vCPUs (AMD EPYC).", "r²SCAN single point (3 atoms, 6,561 k-points, spin-polarised): 1.7 min on 4 vCPUs (AMD EPYC).", "Together these used 36 vCPU-minutes."]}}